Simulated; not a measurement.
{"formula": "BiPO4", "space_group": "P2_1/m", "property": "Seebeck coefficient against doping and temperature", "of": {"carriers": "electrons"}, "method": {"name": "Boltzmann equation at a constant relaxation time, on r²SCAN's bands with spin–orbit coupling", "program": "The DFT code and BoltzTraP2 26.3.1"}, "notes": ["BoltzTraP2 interpolated the bands from 504 k-points that symmetry leaves distinct, and misses further points near the edges by about 1 meV.", "Each mass is that of one parabolic band with as many electrons and the same conductivity or Seebeck coefficient.", "The values without an axis are for grains of all orientations side by side. In so low a symmetry the axes are the conductivity's principal ones, which are found anew at each doping and temperature.", "While one sign of carrier conducts, the coefficient depends on how the relaxation time changes with energy, and not on its length. The second set of values has scattering in proportion to the density of states, which in doped crystals missed measurements by more, nearly always falling short, and sometimes had the wrong sign.", "Doping only moves the Fermi level in the static crystal's bands, which is crude at 10²¹ per cm³. Phonon drag and polarons are left out, and whether the crystal can be so doped or so heated isn't calculated.", "The remaining notes are on the crystal's structure and ground state.", "With spin–orbit coupling a gap in r²SCAN is usually too narrow, so it needn't be nearer the real one than the gap without."], "caution": "Some of these results are doubtful; see the notes after them.", "structure": {"cell": {"a": 4.729, "b": 7.104, "c": 4.883, "beta": 96.69}, "sites": [["Bi", "2e", 0.1628, 0.25, 0.1396], ["P", "2e", 0.6934, 0.25, 0.6258], ["O", "2e", 0.3676, 0.25, 0.6048], ["O", "2e", 0.764, 0.25, 0.3238], ["O", "4f", 0.174, 0.5801, 0.2095]], "relaxed_in": "r²SCAN", "starting_structure": "a measured one from the Crystallography Open Database"}, "values": {"net_doping_per_cm3": [1e+18, 1e+19, 1e+20, 1e+21], "seebeck_coefficient_microvolt_per_K": {"300 K": [-684, -486, -294, -125], "600 K": [-767, -569, -371, -178], "900 K": [-800, -601, -403, -205]}, "seebeck_coefficient_with_scattering_by_density_of_states_microvolt_per_K": {"300 K": [-582, -386, -202, -93], "600 K": [-719, -521, -327, -157], "900 K": [-775, -576, -379, -191]}, "seebeck_coefficient_by_axis_microvolt_per_K": {"best conducting": {"300 K": [-689, -492, -302, -136], "600 K": [-776, -577, -379, -184], "900 K": [-801, -602, -404, -203]}, "second": {"300 K": [-671, -473, -278, -99], "600 K": [-743, -545, -348, -158], "900 K": [-788, -590, -392, -199]}, "third": {"300 K": [-688, -489, -292, -107], "600 K": [-767, -569, -371, -183], "900 K": [-826, -628, -431, -241]}}, "conductivity_over_relaxation_time_1e18_per_ohm_m_s": {"300 K": [0.018, 0.18, 1.8, 15], "600 K": [0.015, 0.15, 1.4, 13], "900 K": [0.013, 0.13, 1.2, 12]}, "conductivity_over_relaxation_time_by_axis_1e18_per_ohm_m_s": {"best conducting": {"300 K": [0.035, 0.35, 3.4, 31], "600 K": [0.03, 0.3, 3.0, 28], "900 K": [0.026, 0.26, 2.6, 25]}, "second": {"300 K": [0.016, 0.16, 1.5, 11], "600 K": [0.011, 0.11, 1.1, 8.9], "900 K": [0.0085, 0.085, 0.84, 7.6]}, "third": {"300 K": [0.004, 0.04, 0.4, 3.3], "600 K": [0.0031, 0.031, 0.31, 2.8], "900 K": [0.0029, 0.029, 0.28, 2.7]}}, "fermi_level_above_the_conduction_band_bottom_eV": {"300 K": [-0.13, -0.08, -0.01, 0.07], "600 K": [-0.34, -0.22, -0.1, 0.04], "900 K": [-0.56, -0.38, -0.2, 0.0]}, "conductivity_mass_in_electron_masses": {"300 K": [1.5, 1.5, 1.6, 1.9], "600 K": [1.9, 1.9, 2.0, 2.1], "900 K": [2.2, 2.2, 2.3, 2.4]}, "seebeck_mass_in_electron_masses": {"300 K": [4.4, 4.4, 4.5, 4.8], "600 K": [4.2, 4.2, 4.1, 3.9], "900 K": [3.6, 3.6, 3.6, 3.3]}, "highest_power_factor_over_relaxation_time_1e10_W_per_m_K2_s": {"300 K": 25, "600 K": 42, "900 K": 50}, "doping_at_that_power_factor_per_cm3": {"300 K": 7e+20, "600 K": 1e+21, "900 K": 1e+21}, "seebeck_coefficient_at_that_power_factor_microvolt_per_K": {"300 K": -154, "600 K": -178, "900 K": -205}, "gap_of_these_bands_eV": 3.89}, "ground_state": {"method": "r²SCAN", "program": "dft", "energy_above_hull_meV_per_atom": 0, "magnetic_order": "none"}, "notes_on_the_results": {"notes": ["The bands have a gap of 3.89 eV, against a gap of 4.54 eV without spin–orbit coupling.", "Within 0.3 eV of their bottom, the conduction bands have minima at the zone-boundary point k = (0, 0, 0.5) (one valley) and at a point near k = (0.46, 0.5, −0.15) (2 valleys, 0.02 eV higher). Here k is in the reciprocal axes of the conventional cell. Valleys with a barrier of under 15 meV between them count as one.", "The highest power factor is sought among the dopings of 10¹⁷ to 10²¹ per cm³ that give the coefficient the carriers' own sign, and leave the Fermi level within 0.5 eV of the gap. At 600 and 900 K it is still rising at one of those limits.", "The remaining notes are on the crystal's structure and ground state.", "Without spin–orbit coupling, a wide gap in r²SCAN of an oxide of Bi is typically within about 10% of the measured edge of absorption."], "on_the_method": {"known_error": "In our only tests with gaps over 1 eV in r²SCAN, on three oxides and TiCoSb, whose gaps reach 2.2 eV, it fell short of all 14 measured coefficients, typically by a third."}}, "run_times": {"this_property": ["r²SCAN+SOC single point with band energies, 3 runs (12 atoms, 60 k-points): from 17 s (bands at 80 k-points) to 42 s (bands at 278 k-points) on 16 vCPUs (AMD EPYC), summing to 92 s.", "BoltzTraP2, band interpolation and Boltzmann transport (12 atoms, 9 bands, 504 irreducible k-points): 6 s on 4 vCPUs (AMD EPYC).", "BoltzTraP2, band interpolation and search for valleys (12 atoms, 9 bands, 504 irreducible k-points): 4 s on 4 vCPUs (AMD EPYC).", "Together these used 25 vCPU-minutes."]}}